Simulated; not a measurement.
{"formula": "NiRuIrPt", "space_group": "P4mm", "property": "Bader charges", "method": {"name": "r²SCAN, with Bader's analysis of the density", "program": "our DFT code", "known_error": "In our tests on over 100 crystals, our DFT code's and VASP's mean charges of an element differed by 0.01 e in the median, and by about 0.3 e at most, in perchlorates, where our DFT code's match a calculation with all the electrons."}, "notes": ["A Bader charge is not an oxidation state: in a salt it's usually smaller, and in an alloy it also counts how the atoms share the space.", "Our own script averages the atoms' charges, and gives any maximum of the density on a bond between two like atoms of a non-metal or metalloid to those atoms.", "Electrons between the atoms, as in an electride, count as an atom's unless the density has a maximum there.", "The values leave out spin–orbit coupling.", "The remaining notes are on the crystal's structure and ground state.", "r²SCAN can give a metal moments that are too large, or that the real one lacks, and can choose the wrong order."], "caution": "The crystal's structure or ground state is in some doubt; see the notes after the results.", "structure": {"cell": {"a": 2.695, "c": 7.404}, "sites": [["Ni", "1a", 0, 0, 0], ["Ru", "1a", 0, 0, 0.4848], ["Ir", "1b", 0.5, 0.5, 0.2406], ["Pt", "1b", 0.5, 0.5, 0.7521]], "relaxed_in": "r²SCAN", "starting_structure": "a calculated one from the Alexandria database"}, "values": {"mean_charges_e": {"Ni": 0.3, "Ru": 0.35, "Ir": -0.26, "Pt": -0.39}, "mean_basin_volumes_Å3": {"Ni": 10.1, "Ru": 12.6, "Ir": 15.1, "Pt": 16.0}}, "ground_state": {"method": "r²SCAN", "program": "our DFT code", "energy_above_hull_meV_per_atom": 54, "magnetic_order": "ferromagnetic", "kind_of_order_is_decided_in_this_method": false}, "notes_on_the_results": {"notes": ["The remaining notes are on the crystal's structure and ground state.", "The magnetic order is undecided, since the lowest states are too close to rank with confidence."]}, "run_times": {"this_property": ["Our DFT code, r²SCAN single point with Bader charges (4 atoms, 3,888 k-points, spin-polarised): 3.6 min on 4 vCPUs (AMD EPYC)."]}}